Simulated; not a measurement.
{"material": "amorphous Al₀.₆La₀.₄O₁.₅ on monolayer MoS₂", "family": "amorphous insulators on monolayer channels", "design": {"channel": "MoS2", "host": "Al", "guest": "La", "share": 0.4, "nitrogen": 0}, "what": "one periodic stack of amorphous Al₀.₆La₀.₄O₁.₅ and monolayer MoS₂, with two interfaces", "formula": "Al29La19Mo12H8O76S24", "method": "A stack is periodic, with one perfect trigonal prismatic sheet of 12 formula units between the two faces of a film of the insulator. The film was melted and quenched alone by the learned potential PET-MAD, with every mass set to 25 u, and four hydrogens on each face, which extra anions balance (two H₂O in an oxide). Restraints kept it within 21 Å, the anions apart, and each hydrogen on an anion near its face. That potential, with D3's dispersion, laid the sheet on the film and set the stack's height. Then r²SCAN+rVV10 relaxed its atoms for up to about eight steps at Γ, and r²SCAN at one other k-point lined up the sheet and the film's middle by the potentials at their atoms. The insulator's edges are medians over 6 cells of the glass alone, which PET-MAD quenched and r²SCAN relaxed. They are from PBE0 with 1/ε∞ of exact exchange, in one snapshot of PET-MAD's zero-point and 300 K vibrations. The sheet is cut from the 2H crystal, as r²SCAN+rVV10 relaxes that. Its edges are the free sheet's in HSE06, each moved as spin–orbit coupling moves r²SCAN's. The code is our DFT code, but for the crystal, the spin–orbit shifts and the glass's ε∞, which are VASP's.", "check_against_measurements": {"summary": "This method failed its check, against 20 barriers for holes by photoemission on MoS₂ and WS₂ of one or more layers. A change of insulator was 1.31 eV off (root mean square), where 0.5 was allowed and predicting no change gives 1.28. The values were 1.0 eV off, and the worst, one each of TiO₂ and ZnO, 2.5 eV. Three changes of channel on silica were 0.95 eV off, against 0.57. Six conduction edges by internal photoemission were from 0.4 eV too low to 1.4 eV too high. These figures are from before hydrogen was tethered to the anions in the melt. The channel's gap, which the barrier for electrons subtracts, is unchecked, as are the density, the permittivity and the bonds.", "properties": {}}, "caveats": ["The barriers rest on the dipoles of the film's faces, which the potential and the assumed amount of hydrogen set, and the standard errors leave that out. The potential feels no long-range field, and nothing keeps a film unpolarised. So a stack's barriers are for the film's middle, between faces whose own can differ by 2 eV. An insulator that is grown on a sheet may meet it quite differently, and its screening of the sheet's gap isn't included.", "A stack has a gap if r²SCAN gives it over 0.3 eV at its one k-point. The others are averaged in, and the mean is unsound if they are the majority.", "By our own rule, a cell is partly crystallised if its cations' strongest Bragg peak is over half a perfect crystal's. Glassy ones have 0.15 to 0.4 of it, and some lie between.", "The hybrid's gaps of these glasses can miss those of real films by about 2 eV either way. Silica's is 9.9 eV against a measured 8.9 (Afanas'ev and Stesmans, 2000).", "The quick quench leaves defects in some films, such as molecules of water, or silicon with under four anions."], "against_photoemission": "This very pair wasn't compared. In the check's Al₂O₃ on monolayer MoS₂, the insulator's conduction edge over the channel's valence edge is 0.31 eV above one group's measured value, and the barrier for holes is 0.61 eV below one group's measured value. In the check's Al₂O₃ on multilayer MoS₂, the barrier for holes is within 0.1 eV of the median of 2 series of measurements (whose values span 0.0 eV). In the check's Al₀.₇₁Hf₀.₂₉O₁.₆₅ on multilayer MoS₂, the barrier for holes is 0.25 eV below one group's measured value. This design may miss by another amount.", "this_stack": {"electron_barrier_ev": 3.795, "hole_barrier_ev": 0.442, "r2scan_gap_at_one_k_point_ev": 1.204}, "mean_of_all_stacks": {"electron_barrier_ev": 3.231, "hole_barrier_ev": 1.006, "percent_with_a_gap": 100.0}, "partly_crystallised": false, "strongest_bragg_peak_of_the_cations": 0.18, "closest_pair_across_without_hydrogen": {"atoms": "S–O", "angstrom": 3.13}, "hydrogens_on_no_anion": 0, "oxygens_with_two_or_more_hydrogens": 0, "quench_ps": 15.0, "structure_from_learned_potential": {"lattice_angstrom": [[11.0, 0.0, 0.0], [-5.5, 9.526, 0.0], [0.0, 0.0, 26.28]], "sites_fractional": [["Mo", 0.165, 0.6617, 0.065], ["S", 0.8301, 0.3267, 0.0076], ["S", 0.8321, 0.3273, 0.1247], ["Mo", 0.3307, 0.9939, 0.0654], ["S", 0.9978, 0.6605, 0.0064], ["S", 0.9994, 0.6629, 0.1246], ["Mo", 0.1648, 0.16, 0.0649], ["S", 0.8318, 0.826, 0.0058], ["S", 0.832, 0.8275, 0.1237], ["Mo", 0.3315, 0.4942, 0.0652], ["S", 0.999, 0.1614, 0.0054], ["S", 0.9975, 0.1594, 0.123], ["Mo", 0.4985, 0.8275, 0.0648], ["S", 0.1652, 0.495, 0.0056], ["S", 0.1656, 0.4964, 0.1238], ["Mo", 0.4979, 0.3277, 0.0657], ["S", 0.1649, 0.9939, 0.0059], ["S", 0.1632, 0.9938, 0.1248], ["Mo", 0.6643, 0.6594, 0.0653], ["S", 0.3321, 0.3273, 0.0063], ["S", 0.3299, 0.3264, 0.1244], ["Mo", 0.8316, 0.9939, 0.0642], ["S", 0.4984, 0.6603, 0.0058], ["S", 0.4984, 0.6618, 0.1242], ["Mo", 0.664, 0.1602, 0.0656], ["S", 0.3312, 0.8279, 0.0059], ["S", 0.3323, 0.8273, 0.1242], ["Mo", 0.8312, 0.4946, 0.0661], ["S", 0.4978, 0.1614, 0.0064], ["S", 0.4982, 0.1616, 0.1243], ["Mo", 0.9993, 0.8277, 0.065], ["S", 0.6647, 0.493, 0.0065], ["S", 0.664, 0.4943, 0.1253], ["Mo", 0.9991, 0.328, 0.0649], ["S", 0.6645, 0.9948, 0.0055], ["S", 0.666, 0.9941, 0.1236], ["La", 0.1513, 0.2178, 0.3774], ["La", 0.1831, 0.4319, 0.8266], ["O", 0.4969, 0.1682, 0.5733], ["O", 0.3681, 0.0191, 0.2322], ["O", 0.5922, 0.9445, 0.2374], ["O", 0.8653, 0.4967, 0.8001], ["O", 0.6168, 0.4642, 0.2733], ["O", 0.3912, 0.9779, 0.8131], ["O", 0.9653, 0.5219, 0.4066], ["O", 0.7974, 0.7319, 0.575], ["La", 0.3942, 0.2534, 0.2609], ["O", 0.8737, 0.9756, 0.7716], ["O", 0.4203, 0.6188, 0.5077], ["O", 0.2172, 0.0649, 0.5651], ["O", 0.8634, 0.0755, 0.6242], ["Al", 0.0516, 0.6136, 0.7908], ["O", 0.7777, 0.4951, 0.4961], ["O", 0.1843, 0.7433, 0.661], ["Al", 0.9846, 0.2189, 0.6606], ["O", 0.1985, 0.7861, 0.3695], ["Al", 0.8202, 0.3465, 0.8454], ["O", 0.4432, 0.5077, 0.4251], ["La", 0.4998, 0.8697, 0.491], ["O", 0.5314, 0.2948, 0.6611], ["Al", 0.5173, 0.479, 0.3714], ["Al", 0.3479, 0.0315, 0.5417], ["Al", 0.0775, 0.2877, 0.515], ["O", 0.8778, 0.5828, 0.6979], ["O", 0.1215, 0.1765, 0.6643], ["La", 0.0503, 0.4765, 0.2836], ["La", 0.7556, 0.1273, 0.3699], ["Al", 0.3184, 0.8865, 0.7496], ["O", 0.1165, 0.5166, 0.7607], ["O", 0.6389, 0.2497, 0.2374], ["O", 0.5094, 0.9156, 0.4018], ["Al", 0.8492, 0.0177, 0.4692], ["La", 0.1204, 0.0542, 0.7369], ["O", 0.8932, 0.2078, 0.7186], ["Al", 0.6774, 0.9703, 0.6277], ["Al", 0.5792, 0.0505, 0.828], ["O", 0.9698, 0.8212, 0.326], ["Al", 0.3093, 0.5221, 0.4554], ["O", 0.1708, 0.1645, 0.2849], ["O", 0.7047, 0.7449, 0.2437], ["O", 0.387, 0.2757, 0.7557], ["O", 0.6419, 0.5427, 0.7452], ["Al", 0.4548, 0.4548, 0.7452], ["O", 0.1324, 0.6313, 0.8504], ["O", 0.3943, 0.5435, 0.7829], ["Al", 0.4805, 0.2158, 0.7216], ["La", 0.432, 0.791, 0.3282], ["O", 0.972, 0.7852, 0.4318], ["O", 0.0432, 0.6032, 0.576], ["La", 0.651, 0.611, 0.5054], ["O", 0.6479, 0.8261, 0.6692], ["O", 0.9772, 0.2355, 0.319], ["Al", 0.7858, 0.4408, 0.3863], ["O", 0.4127, 0.3042, 0.3504], ["Al", 0.2145, 0.7227, 0.5966], ["O", 0.7023, 0.9159, 0.3247], ["Al", 0.9582, 0.4224, 0.5901], ["Al", 0.0863, 0.856, 0.3792], ["La", 0.9805, 0.9605, 0.5907], ["O", 0.4359, 0.061, 0.4824], ["La", 0.3347, 0.2721, 0.6135], ["O", 0.0082, 0.8725, 0.6733], ["O", 0.3493, 0.0384, 0.7176], ["O", 0.0444, 0.3891, 0.6397], ["La", 0.0102, 0.6426, 0.4896], ["O", 0.0668, 0.3161, 0.2259], ["La", 0.4274, 0.0927, 0.3947], ["O", 0.9102, 0.448, 0.8984], ["O", 0.9015, 0.0054, 0.2407], ["Al", 0.5692, 0.5909, 0.2687], ["O", 0.5859, 0.9034, 0.8515], ["O", 0.8999, 0.5618, 0.2448], ["O", 0.2356, 0.6348, 0.4501], ["Al", 0.547, 0.0709, 0.2519], ["Al", 0.0217, 0.1674, 0.2654], ["O", 0.6469, 0.2154, 0.8521], ["Al", 0.718, 0.1665, 0.7203], ["O", 0.537, 0.6217, 0.3315], ["O", 0.6654, 0.2891, 0.7389], ["Al", 0.3596, 0.5395, 0.5664], ["O", 0.1232, 0.7797, 0.7565], ["La", 0.7815, 0.7947, 0.3808], ["O", 0.6956, 0.5368, 0.3874], ["O", 0.6547, 0.0462, 0.7694], ["O", 0.4078, 0.4842, 0.2374], ["Al", 0.9254, 0.154, 0.7803], ["O", 0.5179, 0.0573, 0.3179], ["O", 0.2104, 0.545, 0.3484], ["Al", 0.1471, 0.6158, 0.3929], ["Al", 0.7616, 0.4802, 0.7457], ["O", 0.9166, 0.2673, 0.8251], ["O", 0.7268, 0.8329, 0.4689], ["O", 0.5021, 0.5101, 0.5817], ["Al", 0.6149, 0.2242, 0.6236], ["O", 0.6088, 0.9477, 0.5671], ["O", 0.2827, 0.85, 0.549], ["O", 0.1116, 0.2294, 0.7827], ["O", 0.2221, 0.364, 0.5587], ["O", 0.6378, 0.0991, 0.6608], ["O", 0.1642, 0.3491, 0.4557], ["O", 0.7754, 0.3417, 0.5979], ["O", 0.9157, 0.0471, 0.4056], ["O", 0.9646, 0.355, 0.5287], ["O", 0.3181, 0.6423, 0.604], ["O", 0.7409, 0.0919, 0.4643], ["La", 0.7029, 0.2542, 0.506], ["Al", 0.7241, 0.9132, 0.2579], ["O", 0.4032, 0.7938, 0.7395], ["Al", 0.039, 0.7375, 0.6903], ["O", 0.9817, 0.1011, 0.5149], ["La", 0.6238, 0.8159, 0.7619], ["O", 0.2706, 0.6706, 0.2535], ["La", 0.6717, 0.6244, 0.6485], ["Al", 0.742, 0.4132, 0.2668], ["O", 0.195, 0.0369, 0.3887], ["O", 0.4211, 0.4842, 0.6815], ["O", 0.8065, 0.3832, 0.3245], ["O", 0.6741, 0.2742, 0.4141], ["La", 0.2696, 0.5801, 0.6929], ["La", 0.9424, 0.7912, 0.2429], ["H", 0.2938, 0.7212, 0.2218], ["H", 0.0686, 0.3124, 0.1894], ["H", 0.3408, 0.5152, 0.232], ["H", 0.3455, 0.9922, 0.1971], ["H", 0.5577, 0.8667, 0.8852], ["H", 0.3638, 0.0454, 0.8224], ["H", 0.0643, 0.5954, 0.8785], ["H", 0.8726, 0.4163, 0.9318]]}, "structure_after_r2scan": {"lattice_angstrom": [[11.0, 0.0, 0.0], [-5.5, 9.526, 0.0], [0.0, 0.0, 26.28]], "sites_fractional": [["Mo", 0.2095, 0.6149, 0.0615], ["S", 0.8752, 0.2798, 0.0028], ["S", 0.8754, 0.28, 0.1217], ["Mo", 0.3764, 0.9476, 0.0619], ["S", 0.042, 0.6134, 0.0025], ["S", 0.0434, 0.6134, 0.1217], ["Mo", 0.2088, 0.1142, 0.0619], ["S", 0.8752, 0.7798, 0.0027], ["S", 0.8759, 0.7807, 0.1213], ["Mo", 0.3769, 0.4476, 0.0619], ["S", 0.0424, 0.1142, 0.0024], ["S", 0.0426, 0.1147, 0.1214], ["Mo", 0.5431, 0.7808, 0.062], ["S", 0.2096, 0.4473, 0.0023], ["S", 0.2107, 0.4488, 0.1203], ["Mo", 0.5423, 0.2797, 0.0628], ["S", 0.2088, 0.9469, 0.0025], ["S", 0.2074, 0.9463, 0.1208], ["Mo", 0.7084, 0.6136, 0.0624], ["S", 0.3765, 0.2802, 0.0029], ["S", 0.3753, 0.2804, 0.1221], ["Mo", 0.876, 0.9478, 0.0619], ["S", 0.5431, 0.6142, 0.0025], ["S", 0.5422, 0.614, 0.1216], ["Mo", 0.7091, 0.1133, 0.0622], ["S", 0.3769, 0.7816, 0.0023], ["S", 0.3762, 0.781, 0.1214], ["Mo", 0.8758, 0.447, 0.0624], ["S", 0.5431, 0.1143, 0.0026], ["S", 0.5431, 0.113, 0.1216], ["Mo", 0.042, 0.7792, 0.0619], ["S", 0.7073, 0.4464, 0.0037], ["S", 0.7092, 0.4471, 0.1222], ["Mo", 0.0422, 0.2806, 0.0619], ["S", 0.7095, 0.9474, 0.0025], ["S", 0.7097, 0.9469, 0.1216], ["La", 0.1344, 0.2295, 0.3785], ["La", 0.1763, 0.4432, 0.8272], ["O", 0.4853, 0.1783, 0.575], ["O", 0.3654, 0.0436, 0.2285], ["O", 0.5841, 0.9634, 0.2331], ["O", 0.8517, 0.5057, 0.8015], ["O", 0.6064, 0.478, 0.2698], ["O", 0.3768, 0.9833, 0.8148], ["O", 0.9516, 0.5358, 0.4064], ["O", 0.7894, 0.7478, 0.5753], ["La", 0.3834, 0.2632, 0.2658], ["O", 0.8615, 0.9864, 0.7745], ["O", 0.4059, 0.6327, 0.509], ["O", 0.2063, 0.0794, 0.5661], ["O", 0.8519, 0.0891, 0.6261], ["Al", 0.0379, 0.6208, 0.793], ["O", 0.7637, 0.5089, 0.4964], ["O", 0.1745, 0.7577, 0.6631], ["Al", 0.973, 0.2316, 0.6629], ["O", 0.1834, 0.8, 0.3687], ["Al", 0.8028, 0.3548, 0.8466], ["O", 0.4374, 0.5388, 0.4242], ["La", 0.4889, 0.8841, 0.4927], ["O", 0.5203, 0.3045, 0.663], ["Al", 0.5041, 0.4974, 0.3716], ["Al", 0.3355, 0.0435, 0.5436], ["Al", 0.0679, 0.3041, 0.5162], ["O", 0.866, 0.591, 0.6986], ["O", 0.1104, 0.1898, 0.6665], ["La", 0.0387, 0.4877, 0.2845], ["La", 0.7407, 0.1403, 0.3701], ["Al", 0.3046, 0.895, 0.751], ["O", 0.1054, 0.5273, 0.7626], ["O", 0.6422, 0.2681, 0.2338], ["O", 0.4985, 0.9317, 0.4008], ["Al", 0.8369, 0.0346, 0.4703], ["La", 0.105, 0.0625, 0.7388], ["O", 0.8826, 0.2201, 0.7212], ["Al", 0.6659, 0.9818, 0.6296], ["Al", 0.5645, 0.0567, 0.8297], ["O", 0.9535, 0.8365, 0.3291], ["Al", 0.2985, 0.5409, 0.4557], ["O", 0.1566, 0.1736, 0.283], ["O", 0.6898, 0.7583, 0.241], ["O", 0.3751, 0.2881, 0.7564], ["O", 0.6324, 0.5559, 0.7463], ["Al", 0.4454, 0.467, 0.7458], ["O", 0.112, 0.632, 0.8539], ["O", 0.3879, 0.5581, 0.7838], ["Al", 0.4674, 0.225, 0.7235], ["La", 0.4192, 0.8042, 0.3293], ["O", 0.9596, 0.7994, 0.4341], ["O", 0.0289, 0.6166, 0.5788], ["La", 0.6413, 0.6282, 0.5071], ["O", 0.6393, 0.8377, 0.6707], ["O", 0.9633, 0.2476, 0.3175], ["Al", 0.7728, 0.4563, 0.3856], ["O", 0.3971, 0.3215, 0.3526], ["Al", 0.2021, 0.7353, 0.5985], ["O", 0.688, 0.9294, 0.3228], ["Al", 0.9461, 0.4348, 0.5919], ["Al", 0.0724, 0.8701, 0.3816], ["La", 0.97, 0.9756, 0.5923], ["O", 0.4223, 0.0734, 0.4836], ["La", 0.3253, 0.2864, 0.6156], ["O", 0.9927, 0.8806, 0.6751], ["O", 0.3357, 0.048, 0.7201], ["O", 0.0316, 0.4013, 0.6415], ["La", 0.9981, 0.6543, 0.4919], ["O", 0.0537, 0.3275, 0.2234], ["La", 0.4144, 0.1049, 0.3964], ["O", 0.8732, 0.4562, 0.902], ["O", 0.8879, 0.0196, 0.2389], ["Al", 0.5553, 0.6024, 0.2661], ["O", 0.5695, 0.9091, 0.8539], ["O", 0.893, 0.5814, 0.2427], ["O", 0.2231, 0.6517, 0.4503], ["Al", 0.5421, 0.0906, 0.2499], ["Al", 0.0096, 0.181, 0.2642], ["O", 0.6306, 0.2208, 0.8547], ["Al", 0.7067, 0.1773, 0.7226], ["O", 0.5232, 0.6343, 0.3287], ["O", 0.6526, 0.2986, 0.7412], ["Al", 0.3486, 0.553, 0.5677], ["O", 0.1096, 0.787, 0.7587], ["La", 0.7646, 0.8083, 0.383], ["O", 0.6822, 0.5521, 0.386], ["O", 0.6476, 0.0582, 0.7724], ["O", 0.3919, 0.4951, 0.2353], ["Al", 0.9112, 0.1647, 0.7836], ["O", 0.505, 0.0785, 0.3156], ["O", 0.1974, 0.5597, 0.349], ["Al", 0.1329, 0.6309, 0.3933], ["Al", 0.7496, 0.4901, 0.7467], ["O", 0.9047, 0.2794, 0.8289], ["O", 0.7141, 0.8502, 0.4698], ["O", 0.4925, 0.525, 0.5823], ["Al", 0.603, 0.2331, 0.6253], ["O", 0.5967, 0.9592, 0.569], ["O", 0.2695, 0.8617, 0.5504], ["O", 0.0974, 0.2378, 0.7859], ["O", 0.211, 0.3776, 0.5602], ["O", 0.6257, 0.1089, 0.6632], ["O", 0.1563, 0.366, 0.4565], ["O", 0.7628, 0.3509, 0.599], ["O", 0.9023, 0.0621, 0.4064], ["O", 0.9555, 0.3732, 0.5293], ["O", 0.3047, 0.654, 0.6052], ["O", 0.7277, 0.1072, 0.4647], ["La", 0.6902, 0.2694, 0.5072], ["Al", 0.7103, 0.9268, 0.2561], ["O", 0.3927, 0.8054, 0.7414], ["Al", 0.0264, 0.747, 0.6921], ["O", 0.9698, 0.1177, 0.5157], ["La", 0.6136, 0.8247, 0.7631], ["O", 0.2657, 0.6708, 0.2513], ["La", 0.6649, 0.6384, 0.6494], ["Al", 0.7348, 0.431, 0.2645], ["O", 0.1825, 0.0515, 0.3888], ["O", 0.4113, 0.4979, 0.6824], ["O", 0.7968, 0.4031, 0.3232], ["O", 0.6606, 0.2892, 0.4131], ["La", 0.259, 0.5923, 0.6942], ["La", 0.9301, 0.8082, 0.2467], ["H", 0.2977, 0.7267, 0.2207], ["H", 0.1248, 0.3578, 0.1975], ["H", 0.3305, 0.5355, 0.2366], ["H", 0.3418, 0.0162, 0.1935], ["H", 0.5098, 0.8537, 0.8813], ["H", 0.3483, 0.0497, 0.8248], ["H", 0.0434, 0.599, 0.8816], ["H", 0.8164, 0.414, 0.9315]]}, "definitions": "The barrier for holes is the channel's valence edge less the insulator's, and that for electrons is the insulator's conduction edge less the channel's. By our own rule, the glass's valence edge passes over one filled level for every 20 anions, which in oxides usually puts it 0.2 to 0.7 eV under the highest, and with nitrogen can put it further. Its conduction edge passes over up to as many empty levels that are spread over fewer than ten atoms.", "run_times": ["r²SCAN and HSE06 on the channel in our DFT code, 2 runs (3 to 12 atoms): 8 to 30 s each on 16 vCPUs (AMD EPYC, Intel Xeon).", "melt, quench and vibrations of the glass with PET-MAD, 6 runs (105 atoms): 1,071 to 1,302 s each on 4 vCPUs (Intel Xeon).", "r²SCAN relaxation of the glass in our DFT code, 6 runs (105 atoms): 210 to 512 s each on 16 vCPUs (AMD EPYC, Intel Xeon).", "levels of the glass in our DFT code, once with HSE06 and twice with dielectric-dependent PBE0, 6 runs (105 atoms): 208 to 375 s each on 16 vCPUs (AMD EPYC).", "melt and quench of the film with PET-MAD, 16 runs (132 atoms): 715 to 2,757 s each on 4 vCPUs (AMD EPYC, Intel Xeon).", "relaxation of the sheet on the film with PET-MAD and D3, 16 runs (168 atoms): 293 to 1,116 s each on 4 vCPUs (AMD EPYC, Intel Xeon).", "r²SCAN+rVV10 relaxation of the stack in our DFT code, 16 runs (168 atoms): 71 to 252 s each on 16 vCPUs (AMD EPYC, Intel Xeon)."]}